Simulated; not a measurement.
{"formula": "YTiNi", "space_group": "P4/nmm", "property": "plasma frequency and Fermi velocity", "method": {"name": "r²SCAN", "program": "The DFT code and BoltzTraP2 26.3.1", "known_error": "In our tests on 28 metals, its plasma frequencies missed the measured ones by 13% in the median and were mostly too high, most of all in the magnets Fe and FeSn, at 1.7 and 2.6 times the measured."}, "notes": ["BoltzTraP2 interpolated the bands from 432 irreducible k-points. The sums over the Fermi surface are at 300 K, without spin–orbit coupling. The plasma frequency is Drude's, unscreened. All electrons are taken to have one mean free path λ, which isn't calculated. Correlations that make electrons heavier are left out."], "structure": {"origin_choice": 2, "cell": {"a": 4.316, "c": 6.237}, "sites": [["Y", "2c", 0.25, 0.25, 0.3726], ["Ti", "2a", 0.75, 0.25, 0], ["Ni", "2c", 0.25, 0.25, 0.8146]], "relaxed_in": "r²SCAN", "starting_structure": "a calculated one from the Alexandria database"}, "values": {"plasma_frequency_eV": 3.32, "rms_fermi_velocity_1e5_m_per_s": 2.85, "resistivity_times_mean_free_path_1e-16_ohm_m2": 13.3, "lowest_plasma_frequency_eV": 3.02, "highest_plasma_frequency_eV": 3.46, "resistivity_times_mean_free_path_along_best_axis_1e-16_ohm_m2": 12.4, "resistivity_times_mean_free_path_along_worst_axis_1e-16_ohm_m2": 15.5}, "ground_state": {"method": "r²SCAN", "program": "dft", "energy_above_hull_meV_per_atom": 0, "magnetic_order": "none"}, "notes_on_the_results": {"notes": ["The plasma frequency is 3.46 eV in the ab plane and 3.02 along c, with a root mean square of 3.32. On their own k-mesh, these sums have 1.01 states per eV and atom at the Fermi level.", "The resistivity times λ is 12.4 × 10⁻¹⁶ Ω m² in the ab plane and 15.5 along c, with a harmonic mean of 13.3."]}, "run_times": {"this_property": ["r²SCAN single point with band energies, 2 runs (6 atoms, 392 k-points): 15 s (bands at 168 k-points) and 18 s (bands at 75 k-points) on 4 vCPUs (AMD EPYC).", "r²SCAN single point with band energies, 3 runs (6 atoms, 392 k-points): from 8 s to 17 s (both of those: bands at 320 k-points) on 16 vCPUs (AMD EPYC), summing to 34 s.", "BoltzTraP2, band interpolation and Boltzmann transport, 3 runs (6 atoms, 5 bands): from 3 s (75 irreducible k-points) to 4 s (432 irreducible k-points) on 4 vCPUs (AMD EPYC), summing to 10 s.", "Together these used 12 vCPU-minutes."]}}